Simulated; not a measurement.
{"formula": "MnTiO3", "space_group": "Pnma", "property": "phonon spectrum", "method": {"name": "harmonic phonons by finite displacements in r²SCAN+U", "program": "Our DFT code for the forces and phonopy 4.13 for the interpolation, with our own scripts for the force constants and sums", "known_error": "In our tests of r²SCAN, 11 of 136 crystals with a measured structure had an imaginary mode, and in 7 crystals whose lowest mode was at 20i to 73i cm⁻¹, VASP's lay within 9 cm⁻¹ of it."}, "notes": ["The force constants are from frozen waves at 8 distinct wavevectors, on a superlattice that is at least 10 Å across.", "The LO–TO splitting is from Born charges and ε∞ found by perturbation theory in our DFT code with PBEsol+U, on the crystal as relaxed in PBEsol+U, with a U of 3.9 eV on Mn, so the longitudinal modes and the highest frequency are less sure than the rest.", "The zone's boundary is listed only where a wave doubles the cell.", "The dispersion's lines are in the reciprocal axes of the conventional cell, and run from Γ up to the wave that doubles the primitive cell. A point with * is interpolated, which is least sure for the lowest branches, and can make a real mode imaginary. At ζ = 0 the longitudinal modes have their shift for that direction.", "A negative frequency is an imaginary one.", "Wavevectors q are in the reciprocal axes of the conventional cell.", "The remaining notes are on the crystal's structure and ground state.", "A real form can lie above another if it is made at high pressure or temperature. DFT can also misrank two forms, as r²SCAN puts rutile above anatase, and hcp Co above bcc.", "In our tests on oxides of divalent Mn or Ni, the gap in r²SCAN with a U was mostly too narrow, by up to 1.8 eV.", "r²SCAN+U can choose the wrong magnetic order, or give one to a crystal that really has none."], "caution": "Some of these results are doubtful; see the notes after them.", "values": {"has_imaginary_modes": true, "most_imaginary_frequency_cm-1": -72, "most_imaginary_at": "Γ", "highest_frequency_cm-1": 775, "optical_frequencies_at_gamma_cm-1": [-72, 86, 107, 109, 110, 115, 136, 138, 143, 144, 153, 153, 160, 161, 166, 189, 194, 198, 205, 224, 245, 248, 250, 252, 288, 305, 309, 313, 321, 327, 359, 365, 376, 399, 412, 418, 419, 424, 445, 448, 463, 468, 468, 474, 482, 495, 496, 503, 507, 510, 515, 526, 536, 567, 690, 755, 775], "frequencies_at_zone_boundary_cm-1": {"q = (1/2, 0, 1/2)": [42, 42, 105, 105, 106, 106, 109, 109, 131, 131, 131, 131, 134, 134, 168, 168, 182, 182, 220, 220, 244, 244, 246, 246, 253, 253, 272, 272, 321, 321, 328, 328, 328, 328, 390, 390, 399, 399, 414, 414, 424, 424, 450, 450, 462, 462, 495, 495, 496, 496, 502, 502, 514, 514, 576, 576, 716, 716, 741, 741], "q = (1/2, 0, 0)": [69, 69, 100, 100, 102, 102, 122, 122, 142, 142, 156, 156, 172, 172, 176, 176, 223, 223, 234, 234, 248, 248, 258, 258, 293, 293, 316, 316, 321, 321, 342, 342, 346, 346, 354, 354, 401, 401, 413, 413, 419, 419, 451, 451, 474, 474, 486, 486, 500, 500, 508, 508, 523, 523, 535, 535, 747, 747, 750, 750], "q = (0, 0, 1/2)": [78, 78, 92, 92, 109, 109, 127, 127, 136, 136, 139, 139, 178, 178, 188, 188, 206, 206, 243, 243, 257, 257, 266, 266, 270, 270, 279, 279, 320, 320, 346, 346, 348, 348, 361, 361, 392, 392, 413, 413, 420, 420, 431, 431, 458, 458, 482, 482, 493, 493, 509, 509, 535, 535, 544, 544, 747, 747, 750, 750], "q = (0, 1/2, 0)": [81, 81, 84, 84, 91, 91, 126, 126, 142, 142, 147, 147, 157, 157, 157, 157, 178, 178, 187, 187, 237, 237, 248, 248, 259, 259, 285, 285, 293, 293, 338, 338, 359, 359, 369, 369, 396, 396, 424, 424, 446, 446, 468, 468, 472, 472, 483, 483, 500, 500, 514, 514, 524, 524, 529, 529, 711, 711, 767, 767], "q = (0, 1/2, 1/2)": [94, 94, 106, 106, 107, 107, 123, 123, 133, 133, 152, 152, 188, 188, 195, 195, 226, 226, 255, 255, 262, 262, 273, 273, 288, 288, 302, 302, 316, 316, 341, 341, 358, 358, 362, 362, 383, 383, 394, 394, 407, 407, 428, 428, 466, 466, 486, 486, 487, 487, 514, 514, 528, 528, 542, 542, 751, 751, 753, 753], "q = (1/2, 1/2, 0)": [99, 99, 99, 99, 118, 118, 118, 118, 142, 142, 142, 142, 209, 209, 209, 209, 229, 229, 229, 229, 287, 287, 287, 287, 303, 303, 303, 303, 318, 318, 318, 318, 350, 350, 350, 350, 396, 396, 396, 396, 428, 428, 428, 428, 486, 486, 486, 486, 510, 510, 510, 510, 520, 520, 520, 520, 753, 753, 753, 753], "q = (1/2, 1/2, 1/2)": [109, 109, 109, 109, 111, 111, 111, 111, 122, 122, 122, 122, 163, 163, 163, 163, 225, 225, 225, 225, 246, 246, 246, 246, 290, 290, 290, 290, 320, 320, 320, 320, 373, 373, 373, 373, 392, 392, 392, 392, 434, 434, 434, 434, 463, 463, 463, 463, 500, 500, 500, 500, 551, 551, 551, 551, 734, 734, 734, 734]}, "dispersion_cm-1": {"(ζ, 0, 0)": {"ζ = 0": [-72, 0, 0, 0, 107, 109, 110, 115, 115, 136, 138, 144, 153, 153, 160, 161, 166, 189, 194, 197, 198, 224, 242, 248, 250, 252, 288, 305, 309, 310, 313, 327, 359, 362, 376, 399, 412, 418, 419, 424, 445, 448, 449, 468, 468, 474, 482, 484, 495, 496, 503, 510, 515, 526, 536, 565, 690, 735, 755, 775], "ζ = 1/4*": [34, 66, 67, 106, 108, 118, 121, 124, 125, 126, 136, 156, 159, 162, 167, 173, 197, 200, 211, 212, 227, 242, 256, 259, 259, 273, 302, 303, 308, 314, 324, 325, 354, 357, 371, 389, 396, 402, 402, 442, 443, 444, 453, 463, 463, 464, 485, 489, 491, 492, 502, 508, 525, 526, 535, 553, 705, 740, 755, 773], "ζ = 1/2": [69, 69, 100, 100, 102, 102, 122, 122, 142, 142, 156, 156, 172, 172, 176, 176, 223, 223, 234, 234, 248, 248, 258, 258, 293, 293, 316, 316, 321, 321, 342, 342, 346, 346, 354, 354, 401, 401, 413, 413, 419, 419, 451, 451, 474, 474, 486, 486, 500, 500, 508, 508, 523, 523, 535, 535, 747, 747, 750, 750]}, "(0, ζ, 0)": {"ζ = 0": [0, 0, 0, 86, 90, 107, 109, 115, 122, 136, 138, 143, 144, 153, 160, 161, 166, 189, 194, 198, 205, 224, 234, 245, 250, 252, 288, 305, 309, 313, 321, 327, 359, 365, 376, 382, 399, 412, 419, 424, 445, 446, 463, 468, 468, 468, 474, 482, 496, 503, 507, 510, 515, 526, 536, 567, 690, 710, 755, 775], "ζ = 1/4*": [47, 47, 86, 86, 93, 106, 113, 116, 132, 139, 142, 143, 144, 156, 156, 173, 178, 183, 189, 201, 205, 229, 239, 248, 250, 251, 275, 297, 308, 311, 321, 343, 357, 367, 379, 380, 385, 403, 418, 433, 439, 446, 457, 469, 472, 477, 481, 491, 492, 496, 511, 511, 515, 524, 533, 554, 700, 712, 759, 774], "ζ = 1/2": [81, 81, 84, 84, 91, 91, 126, 126, 142, 142, 147, 147, 157, 157, 157, 157, 178, 178, 187, 187, 237, 237, 248, 248, 259, 259, 285, 285, 293, 293, 338, 338, 359, 359, 369, 369, 396, 396, 424, 424, 446, 446, 468, 468, 472, 472, 483, 483, 500, 500, 514, 514, 524, 524, 529, 529, 711, 711, 767, 767]}, "(0, 0, ζ)": {"ζ = 0": [-72, 0, 0, 0, 86, 107, 110, 115, 131, 136, 138, 143, 144, 153, 160, 161, 166, 189, 191, 198, 205, 224, 245, 248, 250, 252, 288, 303, 305, 309, 318, 321, 359, 365, 369, 376, 412, 418, 419, 424, 445, 448, 463, 468, 468, 474, 476, 495, 496, 503, 506, 507, 510, 515, 526, 567, 690, 730, 755, 775], "ζ = 1/4*": [-8, 69, 71, 93, 113, 113, 115, 120, 124, 132, 143, 148, 162, 163, 183, 185, 193, 194, 199, 206, 226, 233, 248, 262, 268, 270, 278, 299, 304, 306, 335, 346, 347, 349, 373, 378, 391, 393, 409, 435, 439, 439, 449, 451, 456, 457, 479, 493, 495, 499, 502, 511, 522, 527, 538, 558, 709, 736, 753, 772], "ζ = 1/2": [78, 78, 92, 92, 109, 109, 127, 127, 136, 136, 139, 139, 178, 178, 188, 188, 206, 206, 243, 243, 257, 257, 266, 266, 270, 270, 279, 279, 320, 320, 346, 346, 348, 348, 361, 361, 392, 392, 413, 413, 420, 420, 431, 431, 458, 458, 482, 482, 493, 493, 509, 509, 535, 535, 544, 544, 747, 747, 750, 750]}}, "density_of_states": {"bin_width_cm-1": 40, "percent_of_modes": [0, 1, 10, 9, 7, 8, 8, 6, 8, 6, 7, 7, 10, 6, 0, 0, 0, 1, 5, 1], "percent_imaginary": "<0.1"}, "mean_frequency_cm-1": null, "zero_point_energy_meV_per_atom": null, "vibrational_entropy_J_per_K_mol_atoms": null, "isochoric_heat_capacity_J_per_K_mol_atoms": null}, "measured": ["Measured on MnTiO3 (ilmenite, R-3): highest zone-centre phonon 684 cm⁻¹ (ceramic, 300 K, Raman spectroscopy)."], "structure": {"cell": {"a": 5.35, "b": 7.494, "c": 5.158}, "sites": [["Mn", "4c", 0.0527, 0.25, 0.4874], ["Ti", "4a", 0, 0, 0], ["O", "4c", 0.4545, 0.25, 0.6146], ["O", "8d", 0.1946, 0.5602, 0.6904]], "relaxed_in": "r²SCAN+U (U = 1.7 eV on Mn and 1.4 eV on Ti)", "starting_structure": "a calculated one from the Materials Project"}, "ground_state": {"method": "r²SCAN+U", "program": "our DFT code", "energy_above_hull_meV_per_atom": 51, "magnetic_order": "antiferromagnetic"}, "notes_on_the_results": {"notes": ["There are imaginary modes at 1 of the 8 wavevectors that were calculated. The lowest calculated mode is 72i cm⁻¹ at Γ. It has 77% of its kinetic energy on O and 16% on Mn. O moves furthest. So the crystal would distort at 0 K, unless zero-point motion prevents it. Heat can make such a structure stable, which harmonic phonons can't show.", "The optical frequencies at Γ are without the shift of the longitudinal modes, which takes none above the highest.", "The sums over the modes don't count as values, since they need every mode to be real. With every imaginary mode taken as a real one of the same size, the sums over the zone give a mean frequency of 336 cm⁻¹, a zero-point energy of 62.6 meV per atom, and at 298 K an entropy of 19.9 and a heat capacity of 19.6 J/(K·mol of atoms). The lowest gap in the spectrum runs from 576 to 690 cm⁻¹.", "The forces are those of its calculated antiferromagnetic order at 0 K.", "The remaining notes are on the crystal's structure and ground state.", "The crystal lies 51 meV per atom above another structure of this formula, a measured one (COD 9007384) in space group R-3."]}, "run_times": {"this_property": ["Our DFT code, r²SCAN+U single point, 81 runs (spin-polarised): from 24 s (20 atoms, 192 k-points) to 2.3 min (40 atoms, 96 k-points) on 16 vCPUs (AMD EPYC), summing to 2.0 h.", "Our DFT code, PBEsol+U single point (20 atoms, 54 k-points, spin-polarised): 14 s on 4 vCPUs (AMD EPYC).", "Our DFT code, PBEsol+U single point (20 atoms, 200 k-points, spin-polarised): 14 s on 16 vCPUs (AMD EPYC).", "Our DFT code, PBEsol+U relaxation (20 atoms, 54 k-points, spin-polarised, 5 steps): 9 s on 16 vCPUs (AMD EPYC).", "Our DFT code, PBEsol+U single point with band energies, 2 runs (20 atoms, 200 k-points, spin-polarised): 18 s (bands at 67 k-points) and 22 s (bands at 101 k-points) on 16 vCPUs (AMD EPYC).", "Our DFT code, PBEsol+U DFPT permittivity and Born charges with their ground state (20 atoms, 72 k-points, further k-points of its own for the field's response, spin-polarised): 95 s on 16 vCPUs (AMD EPYC).", "phonopy, phonon spectrum and thermal properties from given force constants (20 atoms): 5 s on 4 vCPUs (AMD EPYC).", "phonopy, phonon density of states from given force constants (20 atoms): 3 s on 4 vCPUs (AMD EPYC).", "phonopy, phonon dispersion from given force constants (20 atoms): 2 s on 4 vCPUs (AMD EPYC).", "Together these used 33 vCPU-hours."]}}